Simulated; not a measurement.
{"formula": "Zn2GeSiAs4", "space_group": "I-4", "property": "surface energy and band edges", "of": {"face": "(1 0 1)", "terminations": ["Zn, with As at 0.68 Å and Ge at 1.26 Å beneath it as cut", "As, with Zn at 0.59 Å beneath it as cut"]}, "method": {"name": "r²SCAN on a slab, with HSE06 for the band edges that are marked so", "program": "dft", "known_error": "We haven't tested such a face's values against measurement."}, "notes": ["The surface stress is rough: in our test on one face of a metal, it went from 0.8 to 1.9 N/m with the mesh and the thickness.", "The cut breaks 8.6 Zn–As (2.45 Å) and 2.9 Ge–As (2.44 Å) bonds per nm², for the two new faces together.", "The slab's two sides differ, so its energy and stress are their means, and any pair of numbers is in the order of the terminations.", "The slab is bare and stoichiometric. A learned potential (PET-OMat) chose its cut and starting positions, from which r²SCAN relaxed it, with its middle held. A reconstruction may have been missed."], "caution": "Some of these results are doubtful; see the notes after them.", "structure": {"cell": {"a": 5.64, "c": 11.061}, "sites": [["Zn", "2a", 0, 0, 0], ["Zn", "2c", 0, 0.5, 0.25], ["Ge", "2b", 0, 0, 0.5], ["Si", "2d", 0, 0.5, 0.75], ["As", "8g", 0.243, 0.2559, 0.6276]], "relaxed_in": "r²SCAN", "starting_structure": "a calculated one from the Open Quantum Materials Database", "slab": {"atoms": 32, "thickness_A": 20.1, "surface_cell": {"a": 5.64, "b": 6.82, "gamma": 114.4}}}, "values": {"mean_surface_energy_J_per_m2": 0.91, "ionisation_energy_eV": null, "electron_affinity_eV": null, "mean_tensile_surface_stress_averaged_over_directions_N_per_m": 1.3, "outer_atoms_move_out_from_slab_middle_A": [{"Zn": -0.83}, {"As": -0.1}]}, "ground_state": {"method": "r²SCAN", "program": "dft", "energy_above_hull_meV_per_atom": 0, "magnetic_order": "none"}, "notes_on_the_results": {"notes": ["Once relaxed, the slab seems to have an electric field inside, which tilts its levels from one face to the other. So its levels are unreliable, and aren't given as values.", "The slab has no gap, because its faces have states of their own or charge passes between them. Moments or a larger reconstruction could open a gap and lower the energy.", "Another cut of this face, which the learned potential puts about as low or lower, wasn't calculated to the end or failed a check.", "The remaining notes are on the crystal's structure and ground state.", "At its size, the gap in r²SCAN is typically 20 to 40% too narrow, by our tests, and can be under half the real one."]}, "run_times": {"this_property": ["The learned potential PET-OMat, first guess at the structure, which DFT may not use (8 atoms): 10 s on 4 vCPUs (AMD EPYC).", "The learned potential PET-OMat, screening and relaxations of candidate slabs, 3 runs (at most 128 atoms): from 56 s (1 face) to 3.6 min (14 faces) on 16 vCPUs (AMD EPYC), summing to 5.7 min.", "r²SCAN single point, 29 runs: from 16 s (16 atoms, 112 k-points) to 2.8 min (64 atoms, 49 k-points, cell with vacuum) on 16 vCPUs (AMD EPYC), summing to 29 min.", "r²SCAN single point, 6 runs: from 11 s (8 atoms, 63 k-points) to 38 s (24 atoms, 9 k-points, cell with vacuum) on 4 vCPUs (AMD EPYC), summing to 1.9 min.", "r²SCAN relaxation in a fixed cell, 9 runs (cell with vacuum): from 23 s (24 atoms, 9 k-points, 6 steps) to 88 s (32 atoms, 42 k-points, 5 steps) on 16 vCPUs (AMD EPYC), summing to 8.9 min.", "r²SCAN single point with band energies, 3 runs (cell with vacuum): from 91 s (40 atoms, 25 k-points, bands at 20 k-points) to 3.2 min (64 atoms, 15 k-points, bands at 22 k-points) on 16 vCPUs (AMD EPYC), summing to 6.4 min.", "r²SCAN single point with band energies, 2 runs (8 atoms, bands at 1 k-point): 10 s (4×4×4 k-mesh) and 11 s (5×5×5 k-mesh) on 4 vCPUs (AMD EPYC).", "HSE06 single point with band energies (8 atoms, 5×5×5 k-mesh, bands at 2 k-points): 30 s on 16 vCPUs (AMD EPYC).", "HSE06 single point, 4 runs (cell with vacuum): from 10 min (24 atoms, 9 k-points) to 1.8 h (48 atoms, 9 k-points) on 16 vCPUs (AMD EPYC), summing to 2.6 h.", "Together these used 55 vCPU-hours.", "These runs were for 6 cuts of its faces together."]}}